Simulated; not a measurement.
{"formula": "K2LiCrCl6", "space_group": "P-3m1", "property": "effective masses", "method": {"name": "r²SCAN+U+rVV10 without spin–orbit coupling or phonons, as the bare bands' conductivity masses, averaged over each edge's carriers at 300 K", "program": "The DFT code and BoltzTraP2 26.3.1"}, "notes": ["A carrier's mass is the harmonic mean over directions.", "The distance to the next band is the least at one k-point, among the states within 0.1 eV of the edge.", "The masses are averaged over magnetic domains.", "The moments are held in their order, which a real crystal may have lost at 300 K. Another order, even of nearly the same energy, can halve or double a heavy mass.", "Values are capped at 50 mₑ. A heavier mass is only rough, and the interpolation's noise can make it far too light.", "These masses can depend strongly on the U, and with the same U two codes differed by a quarter in one of our tests. Real carriers in such a crystal may hop as small polarons, which are left out.", "The remaining notes are on the crystal's structure and ground state.", "In our tests on five chlorides and bromides, the gap in r²SCAN with a U was up to 1.5 eV too narrow.", "r²SCAN+U+rVV10 can choose the wrong magnetic order, or give one to a crystal that really has none."], "caution": "Some of these results are doubtful; see the notes after them.", "structure": {"cell": {"a": 6.783, "c": 5.923}, "sites": [["K", "2d", "1/3", "2/3", 0.28], ["Li", "1a", 0, 0, 0], ["Cr", "1b", 0, 0, 0.5], ["Cl", "6i", 0.1623, 0.8377, 0.733]], "relaxed_in": "r²SCAN+U+rVV10 (U = 1 eV on Cr)", "starting_structure": "a calculated one, made by putting other elements into a structure from the Materials Project or the Crystallography Open Database and relaxing it with the learned potential PET-OMat"}, "values": {"electron_mass_mₑ": 3.6, "electron_masses_by_direction_mₑ": {"in the ab plane": 2.4, "along c": "over 50"}, "electron_density_of_states_mass_mₑ": 7.0, "effective_density_of_conduction_states_at_300_K_per_cm3": 4.7e+20, "distance_to_the_next_conduction_band_of_its_spin_eV": 0.09, "hole_mass_mₑ": 4.5, "hole_masses_by_direction_mₑ": {"in the ab plane": 4.0, "along c": 6.1}, "hole_density_of_states_mass_mₑ": 4.1, "effective_density_of_valence_states_at_300_K_per_cm3": 2.1e+20, "distance_to_the_next_valence_band_of_its_spin_eV": 0.01}, "ground_state": {"method": "r²SCAN+U+rVV10", "program": "dft", "energy_above_hull_meV_per_atom": 0, "magnetic_order": "antiferromagnetic"}, "notes_on_the_results": {"notes": ["Electrons: 2.42 mₑ in the ab plane and 160 along c, with a harmonic mean of 3.60. Their density-of-states mass, with all bands and valleys, is 7.04 mₑ. At the edge's own wavevector, the next band of its spin lies 0.21 eV higher. Among the states within 0.1 eV of the edge, that vertical distance falls to about 0.09 eV.", "The magnetic cell is twice as large as the crystal's primitive cell. That folds the bands, so the next band can be the same one, brought from another wavevector."], "on_the_method": {"known_error": "We have no test on magnets or on bands as narrow as its electrons' and holes', whose masses depend strongly on the functional and the U, and whose real carriers often hop as small polarons."}}, "run_times": {"this_property": ["r²SCAN+U+rVV10 single point with band energies, 6 runs (20 atoms, 144 k-points, spin-polarised): from 24 s (bands at 1 k-point) to 2.5 min (bands at 320 k-points) on 16 vCPUs (Intel Xeon), summing to 9.4 min.", "BoltzTraP2, band interpolation and Boltzmann transport (20 atoms, 26 bands, 505 irreducible k-points): 8 s on 4 vCPUs (Intel Xeon).", "Together these used 2.5 vCPU-hours."]}}